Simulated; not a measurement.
{"formula": "Fr2ThPo3", "space_group": "C2/m", "property": "orbital make-up of the electronic states", "method": {"name": "r²SCAN+rVV10, with Löwdin's projections of the states", "program": "our DFT code", "known_error": "In our tests on 61 crystals, our DFT code and VASP agreed within 0.05 eV on a centre and 1 point on a share nine times in ten, but another choice of orbitals often changes a share by 10 to 60% of itself, and typically moves a centre by 0.1 eV, or by 0.3 for an early metal's d and 0.7 for a metal's p."}, "notes": ["Our DFT code projects the states on free atoms' orbitals, made orthogonal by Löwdin's method, and our own script averages over energy, so counts and shares are approximate.", "A shell's centre is the mean energy of the middle 80% of its filled states, over all its element's atoms, and its marks are the means around their 10% and 90% points. Its count includes its share of the bonds, so a formally empty shell has one too.", "Energies are from the valence-band top, and states are counted down to −12 eV, or −17 for Th 6d and Po 6p. A shell may have gaps between its marks, so its centre is a mean and needn't be a level. Weight in a distant band can pull a mark far out, and the centre too.", "The shares of the highest filled and the lowest empty state are means over any states that are degenerate with them. Those within 0.3 eV can differ, since a flatter band nearby can outweigh that state.", "In reality the 5f states of Th are much changed by spin–orbit coupling and by correlation, which are left out, so their figures are only a rough guide.", "The rest of the states lies in shells that aren't named, such as most elements' outer s, or in no orbital, as between the atoms. Most metals' empty p shells aren't projected on, so their neighbours' counts and shares take in part of that weight.", "The d shell of Th is wide enough to take in part of the neighbours' states, so its weight in the filled states can be too high.", "The f shell of Th is empty in the free atom, so its count is mixed in from other states, and its weight in the filled states depends much on the projection.", "r²SCAN puts the empty f levels of Th too low, so their share of the lowest empty states can be too high.", "These states are calculated without spin–orbit coupling, which would split Po 6p, Th 5f and Th 6d.", "The remaining notes are on the crystal's structure and ground state.", "Nearly all the compounds of Fr and Po from which the hull is built are copies of like elements' compounds, so a missing competing phase is likelier than usual.", "Without spin–orbit coupling, the gap in r²SCAN+rVV10 of a compound of Pb, Bi or Po can be far wider than the real one, as it is in PbTe and Bi₂Te₃.", "With spin–orbit coupling a gap in r²SCAN+rVV10 is usually too narrow, so it needn't be nearer the real one than the gap without."], "structure": {"cell": {"a": 8.651, "b": 14.894, "c": 9.606, "beta": 107.48}, "sites": [["Fr", "2a", 0, 0, 0], ["Fr", "2d", 0, 0.5, 0.5], ["Fr", "4g", 0, 0.3548, 0], ["Th", "4h", 0, 0.169, 0.5], ["Po", "4i", 0.1811, 0, 0.6938], ["Po", "8j", 0.2362, 0.1936, 0.2949]], "relaxed_in": "r²SCAN+rVV10", "starting_structure": "a guess, made by putting other elements into another crystal's structure, with its cell estimated from like compounds, by learned potentials and a fit to DFT's volumes"}, "values": {"filled_shells": {"Th 6d": {"electrons_per_atom": 2.3, "centre_eV": -1.79, "lower_mark_eV": -8.1, "upper_mark_eV": -0.7}, "Th 5f": {"electrons_per_atom": 0.6, "centre_eV": -0.52, "lower_mark_eV": -2.2, "upper_mark_eV": -0.2}, "Po 6p": {"electrons_per_atom": 4.7, "centre_eV": -1.06, "lower_mark_eV": -2.2, "upper_mark_eV": -0.2}}, "shares_within_0.3_eV_of_the_valence_band_top_percent": {"Po 6p": 86, "Th 5f": 7, "Th 6d": 2, "the rest": 5}, "shares_within_0.3_eV_of_the_conduction_band_bottom_percent": {"Th 6d": 48, "Th 5f": 24, "Po 6p": 4, "the rest": 23}, "shares_of_the_highest_filled_state_percent": {"Po 6p": 91, "Th 5f": 5, "the rest": 4}, "shares_of_the_lowest_empty_state_percent": {"Th 6d": 52, "Th 5f": 9, "Po 6p": 3, "the rest": 37}}, "ground_state": {"method": "r²SCAN+rVV10", "program": "our DFT code", "energy_above_hull_meV_per_atom": 0, "magnetic_order": "none"}, "run_times": {"this_property": ["Our DFT code, r²SCAN+rVV10 single point with density of states (12 atoms, 48 k-points, 384-point k-mesh for the density of states): 46 s on 16 vCPUs (AMD EPYC)."]}}